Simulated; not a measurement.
{"formula": "Sc6Pt2In", "space_group": "Immm", "property": "optical response and colour of a metal", "method": {"name": "r²SCAN", "program": "dft", "known_error": "In our tests on 21 metals, its reflectance near 633 nm missed the measured one by 4 percentage points in the median, but by 19 to 28 in copper, TiN and AuAl₂, and in an earlier test by 38 in VN."}, "notes": ["The spectrum is that of independent particles, without local fields or spin–orbit coupling. The free electrons' damping isn't calculated, but taken as 0.1 eV. The transitions between bands are smeared by 0.1 eV, and their lifetimes, which would smooth peaks and dips, are left out.", "A reflectance is a flat surface's at normal incidence, and the colour is that of its mirror reflection in daylight. They and ε are means over polarisations. The film is free-standing and has that mean ε, and the sunlight is AM1.5G. The sphere is far smaller than the wavelength, and a value for a range is a mean over photon energy.", "The lowest plasmon is taken as the first energy at which ε₁ rises through zero with an ε₂ under 2, or under 5 if that zero is sharp. The strongest peak of energy loss can lie far higher. Over 8 eV ε₁ often grazes zero, so the plasmon can be many eV wide, and another zero could have counted. Its energy hasn't been tested against measurement."], "structure": {"cell": {"a": 8.917, "b": 9.009, "c": 9.78}, "sites": [["Sc", "8l", 0, 0.2919, 0.2364], ["Sc", "8m", 0.2061, 0, 0.1707], ["Sc", "8n", 0.2923, 0.3135, 0], ["Pt", "4g", 0, 0.1582, 0], ["Pt", "4i", 0, 0, 0.3597], ["In", "2b", 0, 0.5, 0.5], ["In", "2d", 0.5, 0, 0.5]], "relaxed_in": "r²SCAN", "starting_structure": "a calculated one from the Alexandria database"}, "values": {"unscreened_plasma_energy_of_free_electrons_eV": 1.4, "least_unscreened_plasma_energy_over_polarisations_eV": 1.31, "polarisation_of_plasmon_and_onset": "none, as they are those of the mean ε", "lowest_plasmon_eV": 12.69, "interband_onset_eV": null, "reflectance_percent": {"450 nm": 45, "550 nm": 51, "633 nm": 55, "650 nm": 56}, "permittivity_at_633_nm": {"ε1": -3.5, "ε2": 17}, "interband_ε2": {"0.5 eV": 54, "0.75 eV": 38, "1 eV": 39, "1.25 eV": 34, "1.5 eV": 27, "2 eV": 16, "3 eV": 10, "5 eV": 8.5}, "plasmonic_quality_−ε1/ε2_at_633_nm": 0.2, "colour_CIELAB": {"L*": 77, "a*": 2, "b*": 7, "C*": 7}, "sunlight_absorbed_by_an_opaque_piece_percent": 45, "daylight_through_a_10_nm_film_percent": 31, "width_of_hyperbolic_range_eV": 0.0, "absorption_of_a_small_sphere_in_water_um2_per_um3": {"400 to 700 nm": 20, "700 to 1350 nm": 5.0}, "mean_interband_ε2_from_800_to_2500_nm": 37}, "ground_state": {"method": "r²SCAN", "program": "dft", "energy_above_hull_meV_per_atom": 58, "magnetic_order": "none"}, "notes_on_the_results": {"notes": ["The free electrons' plasma energy is 1.40 eV (1.5 along a, 1.4 along b and 1.3 along c). The mean ε₁ first rises through zero at 3.11 eV, but with an ε₂ of 9.3 that is too damped to count as a plasmon. The lowest zero that is sharp, or has little loss, is the plasmon at 12.69 eV.", "The mean ε₂ of the transitions between bands is already over 1 at 0.3 eV, the lowest energy that is looked at, so no onset is given. A clear window, in which it stays under 1 just above the plasmon, is looked for only where the plasmon lies under 5 eV.", "At 633 nm, depending on the polarisation, it reflects 55% along a, 53% along b and 58% along c, a contrast of 5 points.", "The absorption of a small sphere of it in water has no strong, clear peak between 0.5 and 5 eV, but rises to 56 μm² per μm³ by 5 eV. The sphere's plasmon needs ε₁ near −3.5 and a small ε₂.", "From 3.75 eV to 4.96 eV, ε₁ is negative for one polarisation and positive for another, and that is the widest of several such stretches. But to count as hyperbolic it has to be larger in size than ε₂ in both, and no such range is 0.05 eV wide. Within that stretch it comes nearest at 3.92 eV, where ε is 1.8 + 6.6i along a, −0.72 + 8.8i along b and 0.16 + 9.4i along c."]}, "run_times": {"this_property": ["r²SCAN single point with independent-particle optics (18 atoms, 192 k-points, 48-point k-mesh for the optics, 307 bands, k·p interpolation between the k-points): 75 s on 16 vCPUs (Intel Xeon)."]}}